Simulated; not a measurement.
{"formula": "In2Te3", "space_group": "C2/m", "property": "one free layer's structure and bands, and the energy to peel it off the crystal", "method": {"name": "r²SCAN+rVV10, with HSE06 for the gap that is marked so", "program": "dft", "known_error": "In our tests its exfoliation energies lay within the wide scatter of measurements for three crystals and 35% under the one measurement for a fourth, the gaps of 11 monolayers were on average a fifth narrower than tunnelling spectra give on a substrate (which itself narrows them), and the ionisation energies of three dichalcogenides were within 0.15 eV of the usual values on a substrate, so that with the narrow gaps their affinities came out 0.4 to 0.6 eV too large, while wide-gap BN's ionisation energy was 1.5 eV too small. Those tests were all without HSE06."}, "notes": ["X lies along the layer's a, and Y along its b.", "The layer's other figures leave out spin–orbit coupling.", "The shortest contact between the crystal's layers is Te–Te.", "The layer was relaxed with about 14 Å of vacuum between its images, keeping its symmetry, and wasn't tested for distortions or unstable vibrations. Its cell is converged to about 0.3% by its stress, with any steps made between relaxations in fixed cells.", "The space group and the ground state are the bulk crystal's, as are the sizes of the errors in the later notes, though their warnings about the method hold for the layer too.", "The remaining notes are on the crystal's structure and ground state.", "Without spin–orbit coupling, a narrow gap in r²SCAN+rVV10 of a compound of Sb, Te, Hg or Tl can be too wide as well as too narrow."], "caution": "Some of these results are doubtful; see the notes after them.", "values": {"exfoliation_energy_meV_per_Å2": 14.4, "exfoliation_energy_meV_per_atom": 69, "layer_band_gap_eV": 1.04, "layer_gap_is_direct": null, "layer_least_direct_gap_eV": 1.12, "layer_least_direct_gap_at": "Γ", "layer_band_gap_hse06_eV": 1.34, "layer_band_gap_with_spin_orbit_eV": 1.04, "layer_ionisation_energy_eV": 5.06, "layer_electron_affinity_eV": 4.03, "layer_magnetic_order": "none", "layer_thickness_between_outermost_nuclei_Å": 5.28, "layer_strain_when_freed_percent": {"least": -0.6, "greatest": -0.2}, "layer_spacing_in_the_crystal_Å": 7.48, "shortest_contact_between_layers_Å": 4.03}, "structure": {"free_layer": {"layer_group_in_its_standard_setting": "p2_1/m11", "cell": {"a": 4.222, "b": 11.21, "gamma": 90.0}, "columns": ["element", "x", "y", "height_Å"], "atoms": [["In", 0.25, 0.0644, -1.347], ["In", 0.75, 0.4163, -1.187], ["In", 0.25, 0.5837, 1.187], ["In", 0.75, 0.9356, 1.347], ["Te", 0.75, 0.2091, -2.638], ["Te", 0.25, 0.5788, -1.682], ["Te", 0.75, 0.8781, -1.41], ["Te", 0.25, 0.1219, 1.41], ["Te", 0.75, 0.4212, 1.682], ["Te", 0.25, 0.7909, 2.638]], "relaxed_in": "r²SCAN+rVV10"}, "bulk_crystal": {"cell": {"a": 15.112, "b": 4.231, "c": 11.282, "beta": 98.32}, "sites": [["In", "4i", 0.1606, 0, 0.4167], ["In", "4i", 0.3292, 0, 0.9351], ["Te", "4i", 0.1372, 0, 0.8976], ["Te", "4i", 0.3464, 0, 0.3999], ["Te", "4i", 0.4236, 0, 0.745]], "relaxed_in": "r²SCAN+rVV10", "starting_structure": "a calculated one from the Open Quantum Materials Database"}}, "ground_state": {"method": "r²SCAN+rVV10", "program": "dft", "energy_above_hull_meV_per_atom": 49, "magnetic_order": "none"}, "notes_on_the_results": {"notes": ["The layer's gap comes out indirect, with its valence top at Y and its conduction bottom at Γ, but by under 0.1 eV, too little for the method to settle.", "In HSE06, by the DFT code, at the same positions and without spin–orbit coupling, the layer's gap is 1.34 eV, direct or nearly so. The crystal's gap in HSE06 is 1.27 eV.", "In the DFT code's r²SCAN+rVV10, the layer's gap is 1.04 eV with spin–orbit coupling and 1.04 eV without.", "The remaining notes are on the crystal's structure and ground state.", "The crystal lies 49 meV per atom above another structure of this formula, one from our own calculations in space group Cc."]}, "run_times": {"this_property": ["r²SCAN+rVV10 single point, 9 runs (10 atoms, 120 k-points): 11 to 14 s each on 16 vCPUs (AMD EPYC), summing to 1.8 min.", "r²SCAN+rVV10 single point, 3 runs (10 atoms, cell with vacuum): from 15 s (8 k-points) to 19 s (12 k-points) on 4 vCPUs (AMD EPYC), summing to 52 s.", "r²SCAN+rVV10 relaxation in a fixed cell, 4 runs (10 atoms, 24 k-points, cell with vacuum): from 10 s (4 steps) to 13 s (5 steps) on 16 vCPUs (AMD EPYC), summing to 47 s.", "r²SCAN+rVV10 single point with band energies, 4 runs (10 atoms, cell with vacuum): from 18 s (12 k-points, bands at 41 k-points) to 21 s (12 k-points, bands at 47 k-points) on 16 vCPUs (AMD EPYC), summing to 75 s.", "HSE06 single point with band energies, 2 runs (10 atoms): 22 s (10 k-points, bands at 6 k-points, cell with vacuum) and 28 s (60 k-points, bands at 8 k-points) on 32 vCPUs (AMD EPYC).", "r²SCAN+rVV10+SOC single point with band energies (10 atoms, 8 k-points, bands at 12 k-points, cell with vacuum): 25 s on 16 vCPUs (AMD EPYC).", "Together these used 98 vCPU-minutes."]}}